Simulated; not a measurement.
{"material": "amorphous Sb₂₂As₁₄Se₆₄", "nominal_atomic_percent": {"As": 14.0, "Sb": 22.0, "Se": 64.0}, "how_its_cells_were_made": "A learned potential (a NEP) cooled 6 melts of about 100 atoms (starting temperature 1200 K) at 0.7 K/ps, under 0.3 GPa, and another, PET-MAD, annealed them. VASP, in r²SCAN+rVV10 without spin, then relaxed each glass's atoms and volume at 0 K. The melts were cooled under a load, which was chosen to bring six trial glasses near their measured densities. So fast a quench leaves more disorder than a real glass has, and the composition may really crystallise or unmix.", "cell": "Number 1 of 6. One cell's values scatter about the glass's.", "atoms_in_the_cell": {"As": 14, "Sb": 22, "Se": 64}, "structure": {"method": "A learned potential's quench, last relaxed in r²SCAN+rVV10 by our DFT code.", "cubic_cell_side_angstrom": 14.389, "positions_angstrom": {"As": [[13.56, 11.76, 9.62], [5.43, 4.8, 14.0], [11.04, 14.03, 13.07], [1.16, 2.48, 10.66], [4.18, 7.43, 7.83], [2.06, 9.84, 10.44], [2.23, 3.88, 5.69], [14.18, 4.0, 13.67], [5.47, 1.99, 5.03], [13.46, 8.93, 5.22], [8.66, 12.37, 3.71], [12.09, 7.67, 0.74], [12.68, 12.4, 5.06], [7.22, 0.91, 1.98]], "Sb": [[9.32, 8.22, 4.44], [7.96, 8.71, 8.16], [10.25, 5.7, 7.3], [14.33, 7.17, 12.12], [0.93, 2.23, 2.41], [5.93, 8.48, 0.27], [9.07, 6.69, 11.06], [12.57, 5.28, 3.96], [0.35, 11.69, 13.28], [8.04, 11.74, 13.94], [3.15, 0.76, 7.69], [2.52, 0.72, 13.33], [6.76, 12.33, 10.08], [6.19, 2.08, 9.15], [5.61, 10.45, 6.0], [5.33, 7.36, 3.77], [11.33, 2.84, 10.31], [7.56, 2.0, 12.81], [2.72, 10.04, 2.57], [13.23, 2.86, 6.87], [11.0, 13.84, 7.98], [11.63, 0.18, 2.19]], "Se": [[7.1, 7.03, 5.7], [10.07, 14.25, 4.26], [1.96, 1.5, 5.45], [4.92, 3.25, 12.27], [7.1, 6.82, 1.91], [10.13, 1.79, 13.7], [3.53, 11.43, 0.39], [9.18, 12.92, 11.96], [7.43, 0.55, 7.47], [0.66, 6.11, 0.02], [0.25, 9.65, 1.72], [10.23, 9.13, 1.3], [7.69, 4.01, 0.01], [1.92, 12.16, 11.28], [13.74, 13.36, 3.14], [8.89, 9.21, 13.7], [5.81, 6.81, 12.65], [12.32, 2.71, 4.42], [2.53, 12.72, 7.07], [8.27, 2.99, 10.49], [2.64, 2.75, 0.5], [3.71, 13.67, 1.05], [10.8, 5.63, 0.23], [11.46, 11.34, 8.52], [0.99, 0.62, 9.16], [0.17, 14.32, 13.97], [1.9, 8.85, 12.62], [7.67, 2.34, 5.96], [9.16, 9.19, 10.45], [5.82, 9.94, 3.41], [3.49, 7.89, 1.28], [6.02, 11.25, 12.3], [11.71, 9.7, 3.82], [5.33, 0.08, 10.6], [12.59, 11.59, 11.82], [10.93, 12.55, 0.71], [5.98, 2.81, 2.82], [13.19, 3.22, 1.28], [2.82, 3.51, 9.3], [4.66, 11.09, 8.96], [10.42, 8.32, 6.87], [4.63, 4.11, 5.88], [7.62, 6.22, 8.92], [12.08, 4.91, 12.79], [11.27, 6.06, 9.69], [12.31, 8.57, 12.95], [14.26, 9.45, 9.42], [0.51, 8.04, 3.41], [11.98, 0.28, 10.27], [3.23, 8.91, 6.29], [12.94, 5.61, 6.61], [3.26, 5.48, 10.53], [5.33, 8.88, 9.55], [8.31, 11.57, 5.91], [13.28, 14.16, 6.73], [4.05, 12.48, 5.28], [10.78, 2.67, 7.73], [5.84, 0.11, 0.11], [1.71, 4.52, 3.42], [6.57, 13.67, 3.6], [13.77, 3.94, 9.92], [2.14, 6.97, 9.05], [9.99, 5.69, 3.96], [0.22, 11.01, 5.57]]}}, "density": {"method": "The volume that VASP's r²SCAN+rVV10 gave after the learned potential's quench.", "known_error": "It was about 4% under the measured density in 32 chalcogenide glasses and films.", "g_per_cm3": 4.9}, "thermal_conductivity": {"method": "Calculated by the harmonic theory of Allen and Feldman, in r²SCAN+rVV10 without spin, by our plane-wave PAW DFT code. That relaxed the cell's atoms again at its volume, to 0.003 eV/Å, and found its force constants by perturbation theory, at 300 eV and Γ. They were interpolated to 4×4×4 wavevectors, with the long-ranged forces of the Born charges. A mode's diffusivity sums its couplings to the others by the heat flux, and we gave that sum's delta function a Gaussian's standard deviation of 0.35 meV, which is four spacings of the lower half of the modes. The modes have Bose–Einstein statistics, and the structure is frozen at every temperature. Anharmonicity, the long free paths of sound waves, any electrons' heat and a film's interfaces are left out.", "known_error": "It usually reads low, and it failed its check on changes. For about 35 chalcogenide glasses and films at room temperature, it gave a median of about 0.75 of the measured value, and 0.6 to 1.15 for eight in ten. Most bulk selenides read about 0.7, as did Ge₂Sb₂Te₅, the best-measured film, while one laboratory's films and two Te-rich glasses mostly read high. It followed the changes among bulk Ge–Ga–Se glasses, but among like tellurides it did worse than assuming none. Other temperatures are unchecked, and many such glasses soften or crystallise below 600 K.", "at_300_k_w_per_m_k": 0.16, "along_x_y_and_z_at_300_k_w_per_m_k": [0.15, 0.163, 0.166], "by_temperature_w_per_m_k": {"100 K": 0.144, "150 K": 0.153, "200 K": 0.157, "250 K": 0.159, "300 K": 0.16, "400 K": 0.161, "500 K": 0.161, "600 K": 0.162}}, "run_times": ["r²SCAN+rVV10 relaxation, perturbation theory with a field and Allen–Feldman sums in our DFT code (100 atoms): 1,080 s on 16 vCPUs (AMD EPYC)."]}